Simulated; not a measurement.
{"material": "amorphous Si₅₀K₃₀B₁₃Na₇ oxide", "nominal_atomic_percent": {"B": 5.46, "K": 12.61, "Na": 2.94, "O": 57.98, "Si": 21.01}, "how_its_cells_were_made": "The learned potential PET-MAD-S 1.6 cooled 6 melts of about 100 atoms (starting temperature 3600 to 4400 K) at 99 to 120 K/ps, with its pressure corrected to DFT's, to 45% of their starting temperature, and then to 300 K in a few ps. VASP, in r²SCAN+rVV10 without spin, then relaxed each glass's atoms and volume at 0 K. Springs kept the hot anions from pairing. So fast a quench leaves more disorder than a real glass has, and the composition may really crystallise or unmix.", "caution": "Some of these results are doubtful; see the notes after them.", "cell": "Number 1 of 6. One cell's values scatter about the glass's.", "atoms_in_the_cell": {"B": 6, "K": 13, "Na": 3, "O": 59, "Si": 21}, "structure": {"method": "A learned potential's quench, last relaxed in r²SCAN+rVV10 by our DFT code.", "cubic_cell_side_angstrom": 11.718, "positions_angstrom": {"B": [[0.64, 0.72, 1.36], [6.11, 1.06, 6.75], [1.6, 4.56, 4.74], [8.78, 4.42, 10.34], [4.24, 1.42, 8.16], [2.34, 10.86, 0.55]], "K": [[9.27, 7.49, 9.74], [3.43, 1.69, 3.05], [2.42, 5.5, 9.28], [5.04, 6.08, 3.44], [9.72, 5.42, 4.25], [1.96, 5.62, 1.89], [0.54, 8.85, 10.25], [11.28, 4.75, 7.86], [1.51, 7.89, 5.5], [7.23, 8.87, 6.21], [9.28, 11.0, 0.98], [2.78, 2.6, 11.24], [6.14, 10.85, 9.53]], "Na": [[5.49, 6.84, 8.06], [10.68, 2.84, 0.35], [8.24, 5.07, 1.27]], "O": [[4.83, 0.76, 7.12], [0.7, 4.29, 0.01], [9.49, 3.53, 2.18], [8.06, 2.95, 4.28], [7.47, 4.94, 10.82], [11.13, 8.2, 2.93], [1.3, 0.44, 9.6], [5.47, 9.2, 11.52], [8.86, 4.7, 8.9], [0.1, 6.33, 10.02], [0.61, 5.08, 5.33], [7.37, 0.9, 11.28], [6.57, 11.08, 1.36], [2.58, 4.13, 4.07], [9.43, 10.88, 6.88], [5.01, 4.13, 10.43], [9.82, 5.01, 11.14], [11.25, 1.23, 7.8], [11.36, 6.42, 0.99], [9.02, 7.06, 2.05], [2.12, 9.76, 1.34], [0.29, 10.68, 6.52], [5.46, 6.65, 10.72], [3.04, 7.52, 7.51], [7.7, 6.74, 7.6], [1.24, 3.11, 8.99], [4.52, 9.66, 2.24], [4.31, 2.79, 8.3], [7.48, 1.68, 2.05], [6.64, 2.29, 9.21], [3.47, 8.13, 9.99], [5.01, 1.52, 0.9], [11.62, 1.17, 5.13], [2.74, 7.85, 3.24], [0.63, 1.16, 2.71], [11.32, 0.7, 0.59], [5.81, 5.1, 1.18], [5.14, 9.06, 8.14], [11.1, 10.74, 3.61], [8.16, 4.33, 6.42], [1.96, 0.39, 0.96], [8.64, 0.68, 9.02], [6.21, 4.66, 8.14], [10.25, 8.77, 0.36], [1.8, 1.15, 7.11], [3.83, 0.68, 9.24], [2.65, 10.07, 8.52], [7.35, 7.17, 4.13], [9.66, 1.11, 3.33], [8.95, 1.82, 6.56], [7.07, 0.12, 7.02], [3.66, 7.61, 0.81], [6.88, 8.53, 1.86], [8.82, 9.33, 3.41], [6.4, 2.27, 6.18], [10.73, 8.86, 8.1], [8.89, 2.94, 10.53], [2.93, 10.7, 11.04], [10.48, 8.92, 5.43]], "Si": [[8.65, 0.47, 7.4], [8.7, 2.36, 2.88], [11.16, 0.64, 3.67], [2.66, 11.3, 9.55], [7.96, 7.98, 2.93], [3.61, 8.7, 8.39], [5.86, 9.65, 1.34], [0.38, 0.57, 6.54], [3.19, 8.69, 2.01], [7.77, 5.19, 7.79], [11.43, 5.47, 11.3], [6.47, 0.98, 0.98], [10.67, 9.77, 6.86], [7.94, 1.76, 10.04], [5.57, 3.49, 9.04], [7.9, 2.85, 5.85], [10.39, 9.31, 3.85], [0.98, 1.66, 8.53], [10.47, 7.68, 1.46], [5.96, 5.19, 11.35], [4.52, 7.9, 11.17]]}}, "density": {"method": "The volume that VASP's r²SCAN+rVV10 gave after the learned potential's quench.", "known_error": "It was 4% from the measured density (root mean square) in 45 oxide glasses and dense films.", "g_per_cm3": 2.25}, "thermal_conductivity": {"method": "Calculated by the harmonic theory of Allen and Feldman, in r²SCAN+rVV10 without spin, by our plane-wave PAW DFT code. That relaxed the cell's atoms again at its volume, to 0.003 eV/Å, and found its force constants by perturbation theory, at 500 eV and Γ. They were interpolated to 4×4×4 wavevectors, with the long-ranged forces of the Born charges. A mode's diffusivity sums its couplings to the others by the heat flux, and we gave that sum's delta function a Gaussian's standard deviation of 1.2 meV, which is four spacings of the lower half of the modes. The modes have Bose–Einstein statistics, and the structure is frozen at every temperature. Anharmonicity, the long free paths of sound waves, any electrons' heat and a film's interfaces are left out.", "known_error": "It usually reads low, and it failed its check on films. For about 55 bulk oxide glasses at room temperature, it gave a median 0.8 of the measured value, and 0.65 to 1.1 for eight in ten. About a quarter of those were measured as diffusivities, which we multiplied by our own heat capacities. For 19 oxide and nitride films the median was 0.8 too, but that range was 0.5 to 1.6, and it predicted the changes between one laboratory's films no better than assuming none. In–Zn and In–Ga–Zn oxides read 0.45 to 0.75, and no oxide of Hf or Zr could be checked. Other temperatures are nearly unchecked, and the cold values can be much lower still, as Si₃N₄'s was at 100 K.", "at_300_k_w_per_m_k": 0.564, "along_x_y_and_z_at_300_k_w_per_m_k": [0.421, 0.634, 0.639], "by_temperature_w_per_m_k": {"100 K": 0.345, "150 K": 0.434, "200 K": 0.492, "250 K": 0.533, "300 K": 0.564, "400 K": 0.608, "500 K": 0.635, "600 K": 0.654}}, "dielectric_response": {"method": "Perturbation theory in r²SCAN+rVV10 by our DFT code, on a shifted 2×2×2 mesh, with the ions' part from the harmonic modes at Γ. One soft mode can dominate that part in a cell.", "known_error": "These weren't themselves checked against measurements. In 356 oxide cells both constants were a median 2% above those of a method in VASP, whose static constant erred by about 25% against measured oxides. That one was 1.6 to 1.8 times too high for five of nine films with much La or Zr, and only 0.4 to 0.6 of the four highest measured constants, those of Nb₂O₅, SrTa₂O₆, LaLuO₃ and a bismuth borate.", "electronic_dielectric_constant": 2.18, "static_dielectric_constant": 5.53, "mean_born_charges_e": {"B": 2.04, "K": 1.16, "Na": 1.0, "O": -1.58, "Si": 2.98}}, "notes_on_the_results": {"caution": ["In this cell, as last relaxed in r²SCAN+rVV10 by our DFT code, boron has only two neighbours within 2 Å at 1 of 6 sites. The learned potential's fast quench often leaves such atoms, which a real glass needn't have. In r²SCAN+rVV10, cells with them typically have a harmonic mode at 1,800 to 2,100 cm⁻¹, which cells without them lack."]}, "run_times": ["r²SCAN+rVV10 relaxation, perturbation theory with a field and Allen–Feldman sums in our DFT code (102 atoms): 531 s on 16 vCPUs (AMD EPYC)."]}